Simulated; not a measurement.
{"formula": "C10H10CdCl2N2", "space_group": "P2_1/c", "property": "band gap", "method": {"name": "HSE06, without phonons or spin–orbit coupling, but for the values that name the coupling", "program": "dft", "known_error": "In our tests on ten ionic halides to which it gave 4 to 6 eV, HSE06 was 1.1 to 2.6 eV narrower than the measured band gap."}, "notes": ["Coordinates of k are in the reciprocal axes of the conventional cell."], "values": {"band_gap_eV": 4.66, "gap_type": "indirect", "valence_top_at": "zone-boundary point k = (0, 0.5, 0)", "conduction_bottom_at": "zone-boundary point k = (0.5, 0, 0)", "least_direct_gap_eV": 4.94, "least_direct_gap_at": "zone-boundary point k = (0.5, 0, 0)", "band_gap_with_spin_orbit_eV": 4.65}, "structure": {"cell": {"a": 3.757, "b": 8.503, "c": 17.674, "beta": 96.08}, "sites": [["N", "4e", 0.0539, 0.202, 0.0908], ["H", "4e", 0.0881, 0.0901, 0.3923], ["H", "4e", 0.2004, 0.5344, 0.239], ["H", "4e", 0.1769, 0.6336, 0.9844], ["H", "4e", 0.285, 0.051, 0.1723], ["H", "4e", 0.3842, 0.2402, 0.7732], ["Cd", "2a", 0, 0, 0], ["C", "4e", 0.0002, 0.5275, 0.8756], ["C", "4e", 0.0491, 0.6507, 0.927], ["C", "4e", 0.1596, 0.059, 0.6973], ["C", "4e", 0.2064, 0.1723, 0.1612], ["C", "4e", 0.2632, 0.2119, 0.7164], ["Cl", "4e", 0.4623, 0.151, 0.9228]], "relaxed_in": "r²SCAN+rVV10", "starting_structure": "a measured one from the Crystallography Open Database"}, "ground_state": {"method": "r²SCAN+rVV10", "program": "dft", "energy_above_hull_meV_per_atom": 186, "band_gap_eV": 3.68, "magnetic_order": "none"}, "notes_on_the_results": {"notes": ["The gap with spin–orbit coupling is HSE06's, less the 0.01 eV that the coupling takes from the gap in r²SCAN on this structure."]}, "run_times": {"this_property": ["HSE06 single point with band energies (50 atoms, 15 k-points, bands at 8 k-points): 54 s on 16 vCPUs (AMD EPYC).", "r²SCAN single point, 2 runs (50 atoms): 8 s (20 k-points) and 14 s (80 k-points) on 16 vCPUs (AMD EPYC).", "r²SCAN single point with band energies, 3 runs (50 atoms, 20 k-points): from 12 s (bands at 34 k-points) to 24 s (bands at 49 k-points) on 16 vCPUs (AMD EPYC), summing to 60 s.", "r²SCAN+SOC single point with band energies (50 atoms, 20 k-points, with a search for the band edges over many further k-points): 33 s on 16 vCPUs (AMD EPYC).", "Together these used 45 vCPU-minutes.", "Of these, the runs added for a study of the band edges with spin–orbit coupling (methods run: r²SCAN, r²SCAN+SOC) used 31 vCPU-minutes.", "A calculation may also rest on runs that weren't added for it."]}}